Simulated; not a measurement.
{"formula": "Zr(PO4)F", "space_group": "C2/c", "property": "doping limits", "method": {"name": "r²SCAN supercells of the charged native defects, at one k-point, corrected for their size, and set against HSE06's band edges", "program": "VASP 6.6.1, with our DFT code for the band edges and the permittivity, and pydefect 0.10.1 for the correction", "known_error": "Where two crystals' limits differed by 0.75 eV or more, the one with the lower value had reached the higher measured carrier density in 26 of 26 p-type pairs, mostly against three oxides, and 36 of 47 n-type ones, and in wide gaps the limits can be too hopeful by 0.7 eV or more."}, "notes": ["The limits are from vacancies of Zr, P, O and F; the vacancy of a whole PO₄ ion; interstitial Zr, P, O and F; the antisites F on O, F on Zr, F on P, O on Zr, O on P, Zr on F, Zr on O, P on F, P on O, P on Zr, O on F and Zr on P. Net charges are in brackets, with any spin. With its electrons paired, each is taken at its usual charges, or, if it has none, at growing charges of both signs, up to one that is too great for it, and beyond 4 only as far as its ions' full charges lead. Unpaired electrons are tried where one of those states has a level for them. A listed state needn't be the defect's stable one anywhere in the gap, and at a high charge may include carriers that the host traps beside it. No molecular ion was calculated as an interstitial. The supercell has 70 atoms, and its images lie 10.7 Å apart. There, at one mean-value k-point, away from Γ, VASP relaxed 168 defect structures with PBEsol, and then, with r²SCAN, each defect's best at each charge that it held. A relaxation stops, often at its first step in the second functional, once it is predicted to gain under 4 meV more in the first or 8 meV in the second, and that gain is counted. One that runs out of steps may have up to 50 meV left. The size correction (after Kumagai and Oba) uses a static permittivity of 7.9 to 10.6 by axis.", "A limit is the Fermi level at which the first of these native defects costs nothing, and says nothing of whether a dopant dissolves or is shallow. The growth may be as rich in F as the element is at 0 K, and isn't limited by the hot gas.", "The remaining notes are on the crystal's structure and ground state.", "The gap in r²SCAN is typically 20 to 30% too narrow, by our tests."], "caution": "Some of these results are doubtful; see the notes after them.", "structure": {"cell": {"a": 7.717, "b": 7.373, "c": 7.715, "beta": 117.81}, "sites": [["Zr", "4c", 0.25, 0.25, 0], ["P", "4e", 0, 0.1303, 0.25], ["O", "8f", 0.0978, 0.2494, 0.1585], ["O", "8f", 0.1553, 0.0084, 0.408], ["F", "4e", 0, 0.6632, 0.25]], "relaxed_in": "r²SCAN", "starting_structure": "a guess, made by putting other elements into another crystal's structure, and relaxing or resizing it with learned potentials"}, "values": {"host_band_gap_eV": 6.13, "p_type_limit_above_valence_band_eV": 1.66, "n_type_limit_below_conduction_band_eV": 1.78, "growth_for_these_limits": "the best for each doping"}, "ground_state": {"method": "r²SCAN", "program": "our DFT code", "energy_above_hull_meV_per_atom": 7, "magnetic_order": "none"}, "notes_on_the_results": {"notes": ["Aligned by the mean electrostatic potential, HSE06's valence-band top lies 0.80 eV below r²SCAN's, and its conduction-band bottom 0.42 eV above r²SCAN's, whose gap is 4.91 eV with the supercell's settings. HSE06 can make a gap this wide too narrow, and both limits too hopeful. In our tests the limits were up to 0.7 eV too hopeful in main-group oxides and nitrides, and the gaps fell shortest in salts, while those of titanates and a tantalate were about right. The chemical potentials are bounded by the crystal's competing phases, calculated in our DFT code with r²SCAN at 0 K, and by O₂ at 1000 K and 1 bar, with free energies from CODATA and the NIST-JANAF tables. Any lower form of its own formula is ignored. These energies put the crystal 7 meV per atom above its competing phases of other formulas, which is within the functional's error, so it is taken as level with them, which narrows the chemical potentials' range or fixes them.", "p-type limit: 1.66 eV, counted from the valence-band top into the gap. With the Fermi level there, F on O (+) costs nothing. This is with chemical potentials, counted from the elements at 0 K, of −9.36 eV for Zr, −5.77 eV for P, −1.10 eV for O and −2.72 eV for F, in equilibrium with O₂ gas at 1000 K and 1 bar, solid ZrF₄ from the Materials Project, solid ZrP₂O₇ (structure by analogy) and solid Zr₂O(PO₄)₂ from the Materials Project. The limit depends on how stable solid ZrP₂O₇ really is, for which only a predicted structure was used.", "In that growth, with the Fermi level at the valence-band top, the formation energies, in the order in which the donors would pin it, are −1.66 eV for F on O (+), −2.62 eV for the O vacancy (2+), −4.76 eV for interstitial Zr (4+), −3.36 eV for the PO₄ vacancy (3+), −1.67 eV for interstitial Zr (3+, spin 1/2), −2.04 eV for interstitial P (5+), −1.91 eV for Zr on O (5+, spin 1/2), −1.20 eV for Zr on O (4+), −1.48 eV for P on O (5+), −0.29 eV for the F vacancy (+), −0.83 eV for P on F (4+), 0.68 eV for P on O (4+, spin 1/2), 1.18 eV for interstitial P (4+, spin 1/2), 1.95 eV for Zr on F (3+), 2.08 eV for Zr on O (3+, spin 1/2), 2.11 eV for P on F (3+, spin 1/2), 1.62 eV for the PO₄ vacancy (2+, spin 1/2), 3.38 eV for P on O (3+), 1.29 eV for the O vacancy (+, spin 1/2), 6.17 eV for F on P (4+, spin 1), 1.96 eV for interstitial F (+), 6.40 eV for F on P (3+, spin 1/2), 2.16 eV for P on Zr (+), 4.43 eV for O on P (2+, spin 3/2), 4.97 eV for P on F (2+), 5.41 eV for Zr on F (2+, spin 1/2), 5.48 eV for P on O (2+, spin 1/2), 5.75 eV for Zr on O (2+), 6.51 eV for F on P (2+), 8.19 eV for O on Zr (2+, spin 1), 6.82 eV for O on P (+), 7.30 eV for F on P (+, spin 1/2), 7.77 eV for P on F (+, spin 1/2), 8.34 eV for P on O (+), 8.74 eV for O on Zr (+, spin 1/2), 9.88 eV for F on Zr (+, spin 1), 10.11 eV for Zr on O (+, spin 1/2) and 10.22 eV for Zr on F (+). For O on Zr (4+), O on P (3+), Zr on F (5+), Zr on F (4+), Zr on O (6+) and a lower form of P on O (+) there is only a rough estimate from PBEsol, by which each would pin the Fermi level later. F on O (+) has 1 P at 1.63 Å and 1 Zr at 2.37 Å, where O had 1 P at 1.54 Å and 1 Zr at 2.05 Å.", "n-type limit: 1.78 eV, counted from the conduction-band bottom into the gap. With the Fermi level there, O on F (−) costs nothing. This is with chemical potentials, counted from the elements at 0 K, of −4.75 eV for Zr, 0.00 eV for P, −3.41 eV for O and −3.87 eV for F, in equilibrium with elemental P, solid ZrF₄ from the Materials Project, solid ZrP₂O₇ (structure by analogy) and solid Zr₂O(PO₄)₂ from the Materials Project. The limit depends on how stable solid ZrP₂O₇ really is, for which only a predicted structure was used.", "In that growth, with the Fermi level at the conduction-band bottom, the formation energies, in the order in which the acceptors would pin it, are −1.78 eV for O on F (−), −1.50 eV for interstitial F (−), −2.07 eV for interstitial O (2−), −0.79 eV for the Zr vacancy (4−), −0.07 eV for P on O (3−), 0.30 eV for P on O (4−, spin 1/2), 0.44 eV for F on Zr (5−), 0.49 eV for P on F (2−), 0.97 eV for P on O (2−, spin 1/2), 2.30 eV for F on Zr (4−, spin 1/2), 2.16 eV for the Zr vacancy (3−, spin 1/2), 1.87 eV for the F vacancy (2−, spin 1/2), 3.92 eV for O on Zr (4−), 1.04 eV for P on O (−), 1.04 eV for Zr on P (−), 5.89 eV for O on P (5−), 1.46 eV for interstitial O (−, spin 1/2), 1.76 eV for the F vacancy (−), 5.50 eV for F on Zr (3−), 7.53 eV for Zr on O (4−), 1.93 eV for P on F (−, spin 1/2), 6.00 eV for O on Zr (3−, spin 1/2), 8.38 eV for O on P (4−, spin 1/2), 6.99 eV for Zr on O (3−, spin 1/2), 9.34 eV for F on P (3−, spin 1/2), 7.04 eV for Zr on O (2−), 8.50 eV for F on Zr (2−, spin 1/2), 9.00 eV for O on Zr (2−), 11.80 eV for O on P (2−, spin 1/2), 12.68 eV for F on P (2−), 7.30 eV for Zr on O (−, spin 1/2), 8.38 eV for Zr on F (−, spin 1), 12.13 eV for F on Zr (−), 12.68 eV for O on Zr (−, spin 1/2), 15.04 eV for O on P (−) and 15.70 eV for F on P (−, spin 1/2). Where a defect costs more at a greater charge, by these energies it never takes that charge with the Fermi level in the gap. For the P vacancy (5−), F on P (4−), F on P (6−), O on Zr (6−), O on P (3−), a lower form of O on P (5−) and O on P (7−) there is only a rough estimate from PBEsol, by which each would pin the Fermi level later. O on F (−) has 2 Zr at 1.94 Å, where F had 2 Zr at 2.09 Å.", "F on Zr (3+), F on Zr (2+), F on P (5+), O on Zr (3+), P on F (6+), P on F (5+), P on O (7+) and P on O (6+) are left out, since each doesn't hold that charge here, and takes electrons from the valence band or from distant atoms. Zr on F (3−), Zr on F (2−), P on F (4−) and P on F (3−) are left out, since each doesn't hold that charge here, and gives electrons to the conduction band or to distant atoms. Whether a defect holds a charge was tested only in PBEsol or r²SCAN, so a state that is left out might be held with the Fermi level between r²SCAN's band edge and HSE06's. One of the runs for each of O on Zr (2+, spin 1), F on Zr (5−), F on P (4−) and O on Zr (6−) gave no usable energy, so a cheaper form may have been missed."]}, "run_times": {"this_property": ["Our DFT code, r²SCAN single point (14 atoms, 45 k-points): 8 s on 4 vCPUs (Intel Xeon).", "Our DFT code, HSE06 single point with band energies (14 atoms, 45 k-points, bands at 5 k-points): 53 s on 16 vCPUs (Intel Xeon).", "Our DFT code, r²SCAN single point with band energies (14 atoms, 96 k-points, bands at 4 k-points): 11 s on 4 vCPUs (Intel Xeon).", "Our DFT code, r²SCAN DFPT Γ-point phonons, permittivity and Born charges with their ground state (14 atoms, 45 k-points, further k-points of its own for the field's response): 35 s on 16 vCPUs (Intel Xeon).", "pydefect, finite-size charge corrections, 244 runs: 1 to 3 s each on 4 vCPUs, summing to 9.7 min.", "Its runs, timed or not, include those on the perfect crystal, and any on an element, but not those behind its hull of competing phases."]}}